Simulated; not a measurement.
{"formula": "Cu3(PO4)2", "space_group": "P2_1/c", "property": "relaxed structure and formation energy", "method": {"name": "r²SCAN", "program": "dft", "known_error": "On oxides and halides in our tests, it missed measured formation enthalpies by 0.07 eV per atom and volumes by 1% on average. Its competing phases and elements may have used any of our builds. Put on one zero, their energies agreed within 0.13 meV per atom in nine of ten, but about one magnetic run in fifty ended in another state."}, "notes": ["A learned potential took the relaxation's first steps, and DFT finished it. No distortion of lower symmetry was looked for, except any that an order of spins or orbitals brings, so the crystal may be unstable against one.", "The hull is built from a list of measured and predicted phases of these elements, in the same method. Most of those were relaxed by a learned potential and then loosely by DFT, which in a few left the potential's cell as it was.", "In our tests the cohesive energies of 22 transition metals missed by 0.4 eV per atom on average, and a compound carries its elements' errors in proportion.", "A label such as Cu1 counts that element's sites, in the structure's order.", "The formation energy is relative to fcc Cu, black P (measured enthalpies usually start from red P or else from white P, which lies higher) and O₂ molecules.", "r²SCAN can choose the wrong magnetic order, or give one to a crystal that really has none."], "caution": "Some of these results are doubtful; see the notes after them.", "values": {"formation_energy_eV_per_atom": -1.66, "energy_above_hull_meV_per_atom": 7, "cohesive_energy_eV_per_atom": 4.83, "band_gap_eV": 1.21, "gap_is_direct": false, "least_direct_gap_eV": 1.29, "density_g_per_cm3": 4.63, "volume_Å3_per_atom": 10.51, "magnetic_order": "antiferromagnetic", "kind_of_order_is_decided_in_this_method": false, "net_moment_μB_per_formula_unit": 0.0, "dimensions_of_bonding": 3, "is_polar": false, "nearest_neighbours_Å": {"P–O": 1.51, "Cu–O": 1.93}, "neighbours": {"Cu1": "4 O (2 at 1.93 and 2 at 1.97 Å) [CuO₄ square]", "Cu2": "5 O at 1.94 to 2.16 Å [CuO₅ trigonal bipyramid]", "P": "4 O (1 at 1.51, 2 at 1.55 and 1 at 1.57 Å)", "O1": "1 P at 1.51 Å and 1 Cu at 1.96 Å (P–O–Cu 124°)", "O2, O3 and O4": "1 P at 1.55 to 1.57 Å and 2 Cu at 1.93 to 2.16 Å"}, "shortest_distances_of_other_pairs_Å": {"Cu–Cu": 3.23}, "lowest_mixture_of_other_formulas": [{"formula": "Cu4O(PO4)2", "space_group": "Pnma", "share_of_atoms": 0.577, "formation_energy_eV_per_atom": -1.539, "structure_is_from": "the Materials Project"}, {"formula": "Cu2P2O7", "space_group": "C2/c", "share_of_atoms": 0.423, "formation_energy_eV_per_atom": -1.811, "structure_is_from": "the Materials Project"}], "energy_above_that_mixture_meV_per_atom": -6}, "measured": ["Measured on Cu3(PO4)2 (P-1): formation enthalpy -2231.4 kJ/mol (298 K).", "Measured on Cu3(PO4)2 (P-1): formation enthalpy -2231.4 kJ/mol, or -1.779 eV/atom (298 K).", "Measured on Cu3P2O8 (P-1): volume 10.82 Å³/atom (diffraction)."], "structure": {"cell": {"a": 5.254, "b": 11.313, "c": 4.949, "beta": 111.72}, "sites": [["Cu", "2a", 0, 0, 0], ["Cu", "4e", 0.3684, 0.1576, 0.7389], ["P", "4e", 0.2432, 0.6165, 0.1121], ["O", "4e", 0.0148, 0.1847, 0.4233], ["O", "4e", 0.2381, 0.0005, 0.7821], ["O", "4e", 0.2791, 0.5836, 0.8246], ["O", "4e", 0.5033, 0.6838, 0.3103]], "relaxed_in": "r²SCAN", "before_relaxation": {"source": "a guess, made by putting other elements into another crystal's structure, and relaxing or resizing it with learned potentials", "space_group": "P2_1/c", "cell": {"a": 5.27, "b": 11.324, "c": 4.937, "beta": 111.73}, "sites": [["Cu", "2a", 0, 0, 0], ["Cu", "4e", 0.3728, 0.1584, 0.7439], ["P", "4e", 0.2384, 0.6157, 0.1155], ["O", "4e", 0.0205, 0.1812, 0.4154], ["O", "4e", 0.2389, 0.0021, 0.7883], ["O", "4e", 0.2759, 0.5838, 0.8274], ["O", "4e", 0.4968, 0.6841, 0.3139]]}}, "notes_on_the_results": {"notes": ["Through its 4 O, Cu1 shares corners with 4 Cu (Cu–O–Cu 113 to 119°) and 4 P. Through its 5 O, Cu2 shares corners with 4 Cu (Cu–O–Cu 106 to 119°) and 5 P. Through its 4 O, P shares corners with 7 Cu.", "The crystal lies 7 meV per atom above another structure of this formula, one from the Materials Project in space group P-1. That structure has a formation energy of −1.667 eV per atom and 10.9 Å³ per atom, and is listed with 13 atoms in its primitive cell. On its own mesh of k-points, that structure's gap is 1.3 eV in r²SCAN (a full calculation may find another magnetic order, and a gap that differs by about 1 eV). The Materials Project or the COD lists a sample in that space group.", "The relaxed crystal is itself among the listed phases, one built by analogy with a form of Cu₃As₂O₈.", "The magnetic order is undecided, since the lowest states are too close to rank with confidence.", "The gap depends on the order: in r²SCAN and on the same k-points, another state, with a net moment of 1.0 μB per formula unit, has a gap that is 0.14 eV narrower.", "The band gap is indirect, from the zone-boundary point k = (0, 0.5, 0.5) to a point near k = (0.51, 0.16, −0.34). The least direct gap lies at the zone-boundary point k = (0, 0.5, 0.5). Here k is in the reciprocal axes of the conventional cell.", "Without a U, the gap in r²SCAN of a compound with moments on an open d shell can be several times too narrow."]}, "run_times": {"relaxation_and_ground_state": ["The learned potential PET-MAD, first guess at the structure, which DFT may not use (26 atoms): 28 s on 4 vCPUs (AMD EPYC).", "r²SCAN single point, 26 runs (spin-polarised): from 8 s (26 atoms, 40 k-points, light settings) to 23 s (26 atoms, 140 k-points) on 16 vCPUs (AMD EPYC), summing to 5.7 min.", "r²SCAN single point, 2 runs (26 atoms, light settings): 16 s (40 k-points) and 21 s (32 k-points, spin-polarised) on 4 vCPUs (AMD EPYC).", "r²SCAN relaxation, 3 runs (26 atoms, spin-polarised): from 21 s (40 k-points, 5 steps) to 29 s (72 k-points, 7 steps) on 16 vCPUs (AMD EPYC), summing to 78 s.", "r²SCAN single point with band energies, 3 runs (26 atoms, 140 k-points, spin-polarised): from 36 s (bands at 30 k-points) to 55 s (bands at 156 k-points) on 16 vCPUs (AMD EPYC), summing to 2.1 min.", "Together these used 2.5 vCPU-hours."]}}